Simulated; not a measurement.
{"formula": "Ca4Pu3RuN8", "space_group": "R-3m", "property": "relaxed structure and formation energy", "method": {"name": "r²SCAN", "program": "dft", "known_error": "On compounds of Pa to Cm in our tests, with or without rVV10, it missed over 50 measured formation enthalpies by 0.07 to 0.08 eV per atom and 147 volumes by 2.2% on average."}, "notes": ["A learned potential took the relaxation's first steps, and DFT finished it. No distortion of lower symmetry was looked for, except any that an order of spins or orbitals brings, so the crystal may be unstable against one.", "The values with spin–orbit coupling rest on a further run, with no atom moved and the spins started along c. All the others leave it out. With Pa to Cm we haven't tested the coupling's effect on the formation energy against measurement, and it can differ much between functionals and between programs.", "The hull is built from a list of measured and predicted phases of these elements, in the same method. Most of those were relaxed by a learned potential and then loosely by DFT, which in a few left the potential's cell as it was.", "In our tests the cohesive energies of 22 transition metals missed by 0.4 eV per atom on average, and a compound carries its elements' errors in proportion.", "In our tests the cohesive energies of Th to Cm missed by up to 1 eV per atom.", "The density takes Pu's mass number as 244.", "A label such as Ca1 counts that element's sites, in the structure's order.", "Our list of phases has no other structure of this formula, so none was compared.", "A partly filled 5f shell has several states in r²SCAN, and a calculation can end in one that is up to 0.1 eV per atom above the lowest, with another gap and another ranking of the magnetic orders. In our tests, r²SCAN's volumes for metals with moments on plutonium ran from 6% too small to 10% too large.", "The moments on plutonium are the spins alone, without the orbital moment, which opposes the spin and is usually as large or larger. The real moments on plutonium, and their order, may be quite different, and in many such metals they vanish.", "Plutonium has no stable isotope, so this crystal is radioactive.", "r²SCAN can give a metal moments that are too large, or that the real one lacks, and can choose the wrong order."], "caution": "Some of these results are doubtful; see the notes after them.", "values": {"formation_energy_eV_per_atom": -1.187, "energy_above_hull_meV_per_atom": 36, "cohesive_energy_eV_per_atom": 5.1, "band_gap_eV": 0.0, "states_at_fermi_level_per_eV_per_atom": 0.24, "unenhanced_sommerfeld_coefficient_mJ_per_K2_per_mol_of_atoms": 0.56, "density_g_per_cm3": 8.25, "volume_Å3_per_atom": 13.9, "magnetic_order": "ferrimagnetic", "kind_of_order_is_decided_in_this_method": true, "net_moment_μB_per_formula_unit": 10.0, "formation_energy_with_spin_orbit_eV_per_atom": -1.238, "band_gap_with_spin_orbit_eV": 0.0, "states_at_fermi_level_with_spin_orbit_per_eV_per_atom": 0.12, "dimensions_of_bonding": 3, "is_polar": false, "nearest_neighbours_Å": {"Ru–N": 2.3, "Pu–N": 2.31, "Ca–N": 2.49}, "neighbours": {"Ca1": "6 N at 2.52 Å [CaN₆ octahedron, angles 84 to 96°]", "Ca2": "6 N (2 at 2.49 and 4 at 2.51 Å) [CaN₆ octahedron, angles 84 to 96°]", "Pu": "6 N (4 at 2.31 and 2 at 2.33 Å), 4 Pu at 3.38 Å and 2 Ru at 3.38 Å [PuN₆ octahedron, angles 86 to 94°]", "Ru": "6 N at 2.30 Å and 6 Pu at 3.38 Å [RuN₆ octahedron, angles 86 to 94°]", "N1": "3 Pu at 2.33 Å and 3 Ca at 2.49 Å", "N2": "1 Ru at 2.30 Å, 2 Pu at 2.31 Å and 3 Ca (2 at 2.51 and 1 at 2.52 Å)"}, "shortest_distances_of_other_pairs_Å": {"Ca–Ca": 3.38, "Ca–Pu": 3.42, "Ca–Ru": 3.42}, "lowest_mixture_of_other_formulas": [{"formula": "CaPuN2", "space_group": "R-3m", "share_of_atoms": 0.625, "formation_energy_eV_per_atom": -1.448, "structure_is_from": "Alexandria"}, {"formula": "Ca3PuN4", "space_group": "I4/mmm", "share_of_atoms": 0.25, "formation_energy_eV_per_atom": -1.268, "structure_is_by_analogy": true}, {"formula": "N2", "space_group": "Pa-3", "share_of_atoms": 0.062, "formation_energy_eV_per_atom": -0.016, "structure_is_from": "the Materials Project"}, {"formula": "Ru", "share_of_atoms": 0.062}], "energy_above_that_mixture_meV_per_atom": 36}, "structure": {"cell": {"a": 6.754, "c": 16.893}, "sites": [["Ca", "3a", 0, 0, 0], ["Ca", "9e", 0.5, 0, 0], ["Pu", "9d", 0.5, 0, 0.5], ["Ru", "3b", 0, 0, 0.5], ["N", "6c", 0, 0, 0.2417], ["N", "18h", 0.1672, 0.8328, 0.094]], "relaxed_in": "r²SCAN", "before_relaxation": {"source": "a calculated one from the Alexandria database", "space_group": "R-3m", "cell": {"a": 6.754, "c": 16.905}, "sites": [["Ca", "3a", 0, 0, 0], ["Ca", "9e", 0.5, 0, 0], ["Pu", "9d", 0.5, 0, 0.5], ["Ru", "3b", 0, 0, 0.5], ["N", "6c", 0, 0, 0.2396], ["N", "18h", 0.1647, 0.8353, 0.0945]]}}, "notes_on_the_results": {"notes": ["The states at the Fermi level are averaged over about 0.1 eV. Its bands overlap so little that this average may be what gives it most of them, so they and the Sommerfeld coefficient are only rough.", "Through its 6 N, Ca1 shares edges with 6 Ca and 6 Pu, and corners with 6 Ru. Through its 6 N, Ca2 shares edges with 6 Ca, 4 Pu and 2 Ru, and corners with 6 Pu. Through its 6 N, Pu shares edges with 6 Ca, 4 Pu and 2 Ru, and corners with 6 Ca. Through its 6 N, Ru shares edges with 6 Ca and 6 Pu, and corners with 6 Ca.", "The formation energy is relative to fcc Ca, distorted δ-Pu (not its usual form, antiferromagnetic in r²SCAN, unlike the real metal), hcp Ru and N₂ molecules.", "It has no gap, as the valence and conduction bands overlap, by at least 0.06 eV. DFT can miss strong correlation in the 5f bands of plutonium, so the real states at the Fermi level may be quite different.", "With spin–orbit coupling it has no gap, as the valence and conduction bands, of both spins together, touch. Without it there is none, as they overlap by at least 0.06 eV."]}, "run_times": {"relaxation_and_ground_state": ["The learned potential PET-OMat, first guess at the structure, which DFT may not use (16 atoms): 10 s on 4 vCPUs (Intel Xeon).", "r²SCAN single point (16 atoms, 50 k-points, spin-polarised): 49 s on 4 vCPUs (Intel Xeon).", "r²SCAN single point, 12 runs (spin-polarised): from 10 s (16 atoms, 6×6×6 k-mesh, light settings) to 16 min (32 atoms, 512 k-points) on 16 vCPUs, summing to 29 min.", "r²SCAN single point (64 atoms, 64 k-points, spin-polarised, light settings): 4.7 min on 32 vCPUs (Intel Xeon).", "r²SCAN relaxation, 6 runs (spin-polarised): from 2.2 min (16 atoms, 1,024 k-points, 6 steps) to 18 min (32 atoms, 64 k-points, 8 steps) on 16 vCPUs, summing to 40 min.", "r²SCAN single point with band energies, 5 runs (16 atoms, 1,024 k-points, spin-polarised): from 45 s (bands at 22 k-points) to 3.8 min (bands at 361 k-points) on 16 vCPUs, summing to 8.4 min.", "r²SCAN single point with density of states (16 atoms, 108 k-points, 864-point k-mesh for the density of states, spin-polarised): 36 s on 16 vCPUs (Intel Xeon).", "r²SCAN+SOC single point with density of states (16 atoms, 108 k-points, 864-point k-mesh for the density of states): 4.9 min on 16 vCPUs (Intel Xeon).", "r²SCAN+SOC single point with band energies (16 atoms, 108 k-points, bands at 17 k-points): 80 s on 16 vCPUs (AMD EPYC).", "Together these used 25 vCPU-hours."]}}